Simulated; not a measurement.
{"formula": "MnPSe3", "space_group": "R-3", "property": "the band gap in LAK, TASK, mTASK or HLE17, semilocal stand-ins for a hybrid", "method": {"name": "a meta-GGA made for gaps, starting from the crystal as relaxed in r²SCAN+rVV10", "program": "VASP 6.6.1", "settings": {"functional": "TASK"}, "run_in": "TASK", "in_general": "Each meta-GGA is self-consistent on the ground state's structure and magnetic order, without spin–orbit coupling. Against measured gaps, our mean signed errors for s–p semiconductors and for insulators over 4.5 eV were: TASK +0.1 and −0.5 eV, mTASK +0.4 and +0.5, LAK −0.2 and −2.4, HLE17 −0.3 and −1.7, and r²SCAN −0.6 and −2.5. All were low for oxides with empty d shells, and TASK averaged −0.7 in oxides and fluorides. VASP gives the levels, and our own scripts find the band edges. Any check in GPAW calls Libxc through a wrapper of our own for LAK and HLE17, and makes some of its PAW files afresh."}, "structure": {"cell": {"a": 6.354, "c": 20.072}, "sites": [["Mn", "6c", 0, 0, 0.1675], ["P", "6c", 0, 0, 0.4446], ["Se", "18f", -0.0009, 0.3351, 0.2512]], "relaxed_in": "r²SCAN+rVV10", "starting_structure": "a calculated one from the Materials Project"}, "values": {"band_gap_in_TASK_in_eV": 2.24, "excess_of_the_least_direct_gap_over_the_band_gap_in_TASK_in_eV": 0}, "notes_on_the_results": {"notes": ["Band gap in TASK, by VASP, on the structure and in the magnetic order that r²SCAN+rVV10 gave: 2.24 eV, direct, at a point near k = (0.67, −0.33, 0.43). Here k is in the reciprocal axes of the conventional cell.", "Band gap in r²SCAN+rVV10 itself, by our DFT code in the ground state: 1.58 eV, indirect, from a point near k = (0.31, −0.16, 0.21) to a point near k = (0.33, 0.33, 0.1).", "Moments within atomic spheres in TASK: Mn 4.55 μB (r²SCAN+rVV10 has 4.38)."]}, "run_times": {"this_calculation": ["VASP, TASK ground state and band-edge search, including its r²SCAN start (10 atoms, 50 k-points, spin-polarised): 14 min on 16 vCPUs (Intel Xeon)."]}}